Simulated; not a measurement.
{"formula": "LaScO2Te", "space_group": "Cmcm", "property": "refractive index and optical absorption", "method": {"name": "r²SCAN by independent particles, moved to HSE06's gap, without excitons, local fields, phonons or spin–orbit coupling", "program": "dft", "known_error": "In our tests on 54 crystals with direct gaps over 1.2 eV, it missed the refractive index measured below the gap by 3% on average, while Abbe numbers were about a quarter too high, and absorption near the edge was often only half the measured."}, "notes": ["If p, d or f levels of Te form a band edge, spin–orbit coupling mixes them, which can brighten a weak or forbidden transition, though not one that parity forbids, and can shrink the spread between polarisations. r²SCAN misplaces the f levels of La, so the transitions from or to them are unreliable.", "The onsets share the error of HSE06's gap. In our tests on 150 semiconductors to which it gave 1 to 4 eV, HSE06 missed the measured gap by 0.3 eV on average, and was up to about 1 eV too narrow in ionic ones.", "Coordinates of k are in the reciprocal axes of the conventional cell.", "The remaining notes are on the crystal's structure and ground state.", "The gap in r²SCAN is typically 20 to 30% too narrow, by our tests.", "With spin–orbit coupling a gap in r²SCAN is usually too narrow, so it needn't be nearer the real one than the gap without."], "caution": "Some of these results are doubtful; see the notes after them.", "values": {"refractive_index_at_long_wavelengths": 2.6, "electronic_permittivity": 6.78, "refractive_index_at_589_nm": 2.87, "refractive_index_at_589_nm_by_polarisation": {"along a": 3.0, "along b": 2.61, "along c": 2.99}, "birefringence_at_long_wavelengths": 0.25, "birefringence_at_589_nm": 0.391, "abbe_number": null, "onset_of_direct_absorption_at_1_per_μm_eV": 2.65, "onset_above_band_gap_eV": 0.48, "onset_of_direct_absorption_at_10_per_μm_eV": 2.8, "direct_absorption_at_589_nm_per_μm": 0, "efficiency_of_an_ideal_solar_cell_0.5_μm_thick_by_direct_absorption_percent": 9.6}, "structure": {"cell": {"a": 5.635, "b": 12.644, "c": 5.538}, "sites": [["La", "4c", 0, 0.1035, 0.25], ["Sc", "4c", 0, 0.4358, 0.25], ["O", "8e", 0.2677, 0, 0], ["Te", "4c", 0, 0.7507, 0.25]], "relaxed_in": "r²SCAN", "starting_structure": "a calculated one from the Alexandria database"}, "ground_state": {"method": "r²SCAN", "program": "dft", "energy_above_hull_meV_per_atom": 86, "magnetic_order": "none"}, "notes_on_the_results": {"notes": ["Every transition is moved up by 0.43 eV, which makes the least direct gap 2.34 eV, as in HSE06. The band gap in HSE06 is 2.17 eV, and without phonons nothing is absorbed between the two.", "The transition across r²SCAN's least direct gap, at a point near k = (0.18, 0, 0.17), is forbidden or nearly so: its Kane energy 2|p|²/m is under 0.01 eV. The first transition at that point whose mean Kane energy is 1 eV or more lies 1.41 eV higher.", "Direct absorption that is under 1 per μm, but can still matter in a thick piece, begins at the least direct gap of 2.34 eV.", "Some polarisation reaches 1 per μm at 2.48 eV, and at 2.73 eV all of them do, a spread of 0.25 eV. By axis, it is first reached at 2.48 eV along a, 2.73 eV along b and 2.70 eV along c. In between, the strongest absorption falls back to 0.63 per μm, at 2.58 eV.", "Up to 9 eV, the mean ε₂, smoothed by 0.1 eV, has 5 peaks, of which the lowest in energy and the most prominent are 8.7 at 3.7 eV, 8.4 at 4.3 eV, 8.5 at 4.9 eV and 7.2 at 6.8 eV.", "The mean index rises by 0.3296 from 656 to 486 nm, for an Abbe number of 5.7, which doesn't count, since the crystal absorbs at or near those wavelengths.", "Sunlight (AM1.5G) offers 11.2 mA/cm² above the band gap of 2.17 eV, of which a film 500 nm thick on a mirror, with no reflection at its front, absorbs 5.7 by direct transitions. With only the radiative loss of a perfect absorber with that gap, a film's efficiency would be 9.6%.", "Spin–orbit coupling, which is left out, narrows the least direct gap by 0.22 eV, and may move the onsets by as much."]}, "run_times": {"this_property": ["HSE06 single point with band energies (10 atoms, 48 k-points, bands at 7 k-points): 17 s on 16 vCPUs (AMD EPYC).", "r²SCAN single point with independent-particle optics (10 atoms, 96 k-points, 48-point k-mesh for the optics, 123 bands, k·p interpolation between the k-points): 64 s on 4 vCPUs (AMD EPYC).", "r²SCAN single point with independent-particle optics (10 atoms, 96 k-points, 1 k-point for the optics, 51 empty bands): 14 s on 4 vCPUs (AMD EPYC).", "Together these used 9.7 vCPU-minutes."]}}